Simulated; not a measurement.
{"formula": "RaGa2Sb2O7", "space_group": "R32", "property": "spin–orbit splittings at the band edges", "method": {"name": "r²SCAN with spin–orbit coupling", "program": "dft", "known_error": "In our tests on 11 semiconductors with no atom heavier than tellurium, r²SCAN's split-off energies were typically 5% under the measured ones (in Carrier and Wei, arXiv:cond-mat/0403409), while its gaps are usually too narrow, and its spin splittings have had only one test against measurement (Sakano et al., arXiv:1205.3005)."}, "notes": ["The bands, and so the gap, were made self-consistent with spin–orbit coupling, with no atom moved.", "Coordinates of k are in the reciprocal axes of the conventional cell.", "The remaining notes are on the crystal's structure and ground state.", "Nearly all the compounds of Ra from which the hull is built are copies of like elements' compounds, so a missing competing phase is likelier than usual.", "The gap in r²SCAN is typically 20 to 30% too narrow, by our tests."], "structure": {"cell": {"a": 5.567, "c": 25.042}, "sites": [["Ra", "3a", 0, 0, 0], ["Ga", "6c", 0, 0, 0.4286], ["Sb", "6c", 0, 0, 0.2223], ["O", "3b", 0, 0, 0.5], ["O", "18f", 0.0086, 0.4154, 0.9316]], "relaxed_in": "r²SCAN", "starting_structure": "a guess, made by putting other elements into another crystal's structure, with its cell estimated from like compounds, by learned potentials and a fit to DFT's volumes"}, "values": {"r²SCAN_gap_without_the_coupling_eV": 3.72, "r²SCAN_gap_with_the_coupling_eV": 3.71, "valence_top_at": "near k = (0.01, 0.01, 0)", "conduction_bottom_at": "near k = (0.34, 0.34, 0.07)", "valence_spin_splitting_meV": 3, "valence_spin_splitting_coefficient_α_eV_Å": 0.07, "conduction_spin_splitting_meV": 10}, "ground_state": {"method": "r²SCAN", "program": "dft", "energy_above_hull_meV_per_atom": 0, "magnetic_order": "none"}, "notes_on_the_results": {"notes": ["Without the coupling, neither edge is a threefold level that lies clear of the other bands, so no split-off energy is given.", "Spins at the valence edge: the band's two branches lie 3.2 meV apart. The edge lies 0.023 Å⁻¹ from Γ, where time reversal makes them meet, and under 1 meV higher than the band there. Near Γ they part by 2αk, with a linear coefficient α of 0.07 eV Å across [0 0 1] and next to nothing along it. The spins point towards the point or away from it, in a radial pattern, one way where k lies along [0 0 1] and the other way where it lies across that. Their component along any one axis makes up at most 50% of their squared length, with each direction of k weighted by its splitting squared. Rashba's pattern makes up 0% of the spins' squared length, with the same weights.", "Spins at the conduction edge: the band's two branches lie 9.5 meV apart. The edge is a valley away from the k-points at which time reversal makes them meet, so it has no linear coefficient."]}, "run_times": {"this_property": ["r²SCAN+SOC single point with band energies (12 atoms, 49 k-points, with a search for the band edges over many further k-points): 6.9 min on 16 vCPUs (Intel Xeon)."]}}